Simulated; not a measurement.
{"formula": "CsAgAl2Cl8", "space_group": "P-3", "property": "band gap", "method": {"name": "HSE06, without phonons or spin–orbit coupling, but for the values that name the coupling", "program": "dft"}, "values": {"band_gap_eV": 5.38, "gap_type": "indirect", "valence_top_at": "M", "conduction_bottom_at": "Γ", "least_direct_gap_eV": 5.5, "least_direct_gap_at": "Γ", "band_gap_with_spin_orbit_eV": 5.35}, "structure": {"cell": {"a": 6.364, "c": 9.22}, "sites": [["Cs", "1a", 0, 0, 0], ["Ag", "1b", 0, 0, 0.5], ["Al", "2d", "1/3", "2/3", 0.2525], ["Cl", "2d", "1/3", "2/3", 0.0197], ["Cl", "6g", 0.0074, 0.3492, 0.3234]], "relaxed_in": "r²SCAN+rVV10", "starting_structure": "a calculated one from the Alexandria database"}, "ground_state": {"method": "r²SCAN+rVV10", "program": "dft", "energy_above_hull_meV_per_atom": 0, "band_gap_eV": 4.35, "magnetic_order": "none"}, "notes_on_the_results": {"notes": ["The gap with spin–orbit coupling is HSE06's, less the 0.03 eV that the coupling takes from the gap in r²SCAN on this structure."], "on_the_method": {"known_error": "In our tests on ten ionic halides to which it gave 4 to 6 eV, HSE06 was 1.1 to 2.6 eV narrower than the measured band gap."}}, "run_times": {"this_property": ["HSE06 single point with band energies (12 atoms, 18 k-points, bands at 2 k-points): 23 s on 16 vCPUs (Intel Xeon).", "r²SCAN single point, 2 runs (12 atoms): 7 s (24 k-points) and 15 s (150 k-points) on 4 vCPUs (Intel Xeon).", "r²SCAN single point with band energies, 2 runs (12 atoms, 24 k-points): 8 s (bands at 10 k-points) and 15 s (bands at 39 k-points) on 4 vCPUs (Intel Xeon).", "r²SCAN+SOC single point with band energies (12 atoms, 24 k-points, with a search for the band edges over many further k-points): 11 s on 16 vCPUs (AMD EPYC).", "Together these used 12 vCPU-minutes.", "Of these, the runs added for a study of the band edges with spin–orbit coupling (methods run: r²SCAN, r²SCAN+SOC) used 5.9 vCPU-minutes.", "A calculation may also rest on runs that weren't added for it."]}}